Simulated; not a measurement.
{"material": "amorphous In₈₁Hf₁₉ oxide", "family": "amorphous oxide semiconductors", "design": {"base": "In", "second": "Hf", "second_percent": 19, "third": null, "third_percent": 0, "fourth": null, "fourth_percent": 0}, "nominal_atomic_percent": {"Hf": 7.32, "In": 31.21, "O": 61.46}, "method": "The learned potential PET-MAD-S 1.6 cooled 6 melts of about 102 atoms (starting temperature 3100 to 3600 K) at 68 to 230 K/ps, with its pressure corrected to DFT's, to 45% of their starting temperature, and then to 300 K in a few ps. r²SCAN+rVV10 then relaxed each glass's atoms and volume at 0 K. Springs kept the hot anions from pairing. So fast a quench leaves more disorder than a real glass has, and the composition may really crystallise or unmix. VASP then calculated the cells in r²SCAN+rVV10 at one k-point, without spin. A cell counts as relaxed if no force is over 0.15 eV/Å. A learned potential proposes how the ions follow a strain or a field, and directions in which it slides are pinned. That can leave one cell's modulus a fifth too high. The moduli are Voigt's averages, an upper bound. Neighbours are counted within 1.32 times the cation's usual distance to its three nearest anions, and their means are over the cations. The mean bond length averages each kind of bond's median. The formation energy is from the elements' crystals and molecules, whose runs had their own cutoff and k-meshes, with no correction. The electrons' responses are plain r²SCAN's. ε∞ is from our DFT code, by perturbation theory on a 3×3×3 mesh, with the cells as VASP had relaxed them. The ions' part of κ is VASP's, with Born charges from a finite field at one k-point. The spectrum is VASP's, of independent electrons on a 3×3×3 mesh, with the empty bands raised by HSE06's shift. Tauc's line is fitted where α is 30,000 to 200,000 per cm, and no gap is given where it ends well below the cells' lowest transitions. The index is at 633 nm, from our DFT code's ε∞, with that spectrum's dispersion.", "check_against_measurements": {"summary": "Against measurements on dense films and bulk glasses of oxides and oxynitrides, this method's mean error, and its root-mean-square error in a change, were: density 1% low and 5% (45 cases); Young's modulus 18% low and 21% (29 cases); index 1% high and 3% (34 cases); dielectric constant κ 3% low and 37% (76 cases); Tauc gap 13% low and 23% (31 cases, and 1 with no value). Over amorphous materials of all sorts, they were 1% high and 2% for 50 bond lengths, and 1% high and 13% for 53 coordination numbers. No formation energy or thermal conductivity was compared. Those cases had ε∞ from VASP's finite field at one k-point, so the index and κ with our DFT code's ε∞ haven't been compared with measurements.", "properties": {"density": {"bar": "met", "least_change_taken_as_resolved": "12%"}, "Young's modulus": {"bar": "missed, with an error in a change of 21% (23% among films), against a bar of 11% and 64% for predicting no change", "least_change_taken_as_resolved": "26%"}, "refractive index": {"bar": "missed, with an error in a change of 4.1% among films, against a bar of 3.5% and 19% for predicting no change", "least_change_taken_as_resolved": "7%"}, "dielectric constant κ": {"bar": "missed, with an error in a change of 37% (45% among films), against a bar of 15% and 90% for predicting no change", "least_change_taken_as_resolved": "57%"}, "mean bond length": {"bar": "missed, with an error in a change of 2.7% among films, against a bar of 2% and 22% for predicting no change", "least_change_taken_as_resolved": "4%"}, "mean coordination number": {"bar": "missed, with an error in a change of 13% (15% among films), against a bar of 10% and 69% for predicting no change", "least_change_taken_as_resolved": "17%"}}}, "density_g_per_cm3": {"mean": 7.392, "standard_error": 0.052, "cells": 6}, "youngs_modulus_gpa": {"mean": 119.74, "standard_error": 3.1, "cells": 6}, "refractive_index": {"mean": 2.14, "standard_error": 0.002, "cells": 4}, "static_dielectric_constant": {"mean": 16.695, "standard_error": 0.445, "cells": 4}, "mean_coordination": {"mean": 5.797, "standard_error": 0.038, "cells": 6}, "mean_bond_length_angstrom": {"mean": 2.15, "standard_error": 0.003, "cells": 6}, "formation_energy_ev_per_atom": {"mean": -2.2, "standard_error": 0.013, "cells": 6}, "reuss_lower_bound_on_youngs_modulus_gpa": 112.943, "neighbours": {"Hf": {"O": {"number": 6.289, "median_distance_angstrom": 2.101}}, "In": {"O": {"number": 5.682, "median_distance_angstrom": 2.162}}, "O": {"Hf": {"number": 0.749, "median_distance_angstrom": 2.101}, "In": {"number": 2.886, "median_distance_angstrom": 2.162}}}, "notes_on_the_results": {"remarks": ["1 of the 6 melts showed Bragg peaks at first, and ended amorphous only when cooled again, faster.", "HSE06's highest filled and lowest empty levels at Γ, which may be a defect's, lie 2.61, 2.76, 2.78, 2.68 eV apart in the cells. It puts the six levels on each side of the gap 1.07 eV further apart, on average, than r²SCAN does.", "No Tauc gap is given, since the fitted line ends below the cells' lowest transitions.", "The cells' own indices are 2.142, 2.138, 2.145, 2.137, and those cells' mean density is 7.399 g/cm³."]}, "run_times": ["r²SCAN response to a field in our DFT code, 4 runs (101 to 104 atoms): 33 to 40 s each on one H100."]}